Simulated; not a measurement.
{"formula": "VSbO2F6", "space_group": "P-1", "property": "refractive index and optical absorption", "method": {"name": "r²SCAN+rVV10 by independent particles, moved to HSE06's gap, without excitons, local fields, phonons or spin–orbit coupling", "program": "dft", "known_error": "In our tests on 54 crystals with direct gaps over 1.2 eV, it missed the refractive index measured below the gap by 3% on average, while Abbe numbers were about a quarter too high, and absorption near the edge was often only half the measured."}, "notes": ["Local fields would lower the index and the absorption most for light polarised perpendicular to its layers. In our tests on four layered semiconductors, that index less the one within the layers was 0.2 to 0.6 too high, so a large birefringence may be half the real one, and a small one many times too small or of the wrong sign. If p, d or f levels of Sb form a band edge, spin–orbit coupling mixes them, which can brighten a weak or forbidden transition, though not one that parity forbids.", "The onsets share the error of HSE06's gap. In our tests on 35 oxides of early transition metals to which it gave over 4 eV, HSE06's gap was always wider than the measured one, mostly an edge of absorption, by 1.0 eV on average.", "Coordinates of k are in the reciprocal axes of the conventional cell.", "The remaining notes are on the crystal's structure and ground state.", "In our tests on thirteen oxides of pentavalent V, the gap in r²SCAN was from 13% narrower than the measured one to 30% wider, and more often wider."], "caution": "The crystal's structure or ground state is in some doubt; see the notes after the results.", "values": {"refractive_index_at_long_wavelengths": 1.74, "electronic_permittivity": 3.02, "refractive_index_at_589_nm": 1.77, "refractive_index_at_589_nm_by_polarisation": {"at 35° from a": 1.72, "at 43° from b": 1.76, "at 50° from b": 1.85}, "birefringence_at_long_wavelengths": 0.108, "birefringence_at_589_nm": 0.127, "abbe_number": 29, "onset_of_direct_absorption_at_1_per_μm_eV": 5.08, "onset_above_band_gap_eV": 0.29, "onset_of_direct_absorption_at_10_per_μm_eV": 5.1, "direct_absorption_at_589_nm_per_μm": 0, "efficiency_of_an_ideal_solar_cell_0.5_μm_thick_by_direct_absorption_percent": 0.0}, "structure": {"cell": {"a": 5.611, "b": 6.834, "c": 7.135, "alpha": 93.02, "beta": 69.89, "gamma": 90.18}, "sites": [["V", "2i", 0.1715, 0.2067, 0.2226], ["Sb", "2i", 0.3907, 0.7528, 0.2549], ["O", "2i", 0.1451, 0.9641, 0.2601], ["O", "2i", 0.4543, 0.2215, 0.0411], ["F", "2i", 0.0306, 0.7488, 0.9042], ["F", "2i", 0.166, 0.5658, 0.2039], ["F", "2i", 0.2228, 0.7391, 0.5359], ["F", "2i", 0.2333, 0.3024, 0.4296], ["F", "2i", 0.3898, 0.0537, 0.7089], ["F", "2i", 0.3784, 0.4459, 0.7571]], "relaxed_in": "r²SCAN+rVV10", "starting_structure": "a calculated one from the Open Quantum Materials Database"}, "ground_state": {"method": "r²SCAN+rVV10", "program": "dft", "energy_above_hull_meV_per_atom": 0, "magnetic_order": "none"}, "notes_on_the_results": {"notes": ["Every transition is moved up by 1.25 eV, which makes the least direct gap 4.81 eV, as in HSE06. The band gap in HSE06 is 4.79 eV, and without phonons nothing is absorbed between the two.", "The transition across r²SCAN+rVV10's least direct gap, at a point near k = (0.42, 0.22, −0.08), is forbidden or nearly so: its Kane energy 2|p|²/m is under 0.01 eV. No transition at that point up to 3.0 eV higher has a mean Kane energy of 1 eV.", "The polarisations' onsets lie close together: their spread, from where one reaches 1 per μm to where all do, is 0.06 eV.", "Up to 12 eV, the mean ε₂, smoothed, has 7 peaks, of which the lowest in energy and the most prominent are 2.9 at 5.2 eV, 3.1 at 5.8 eV, 2.8 at 7.6 eV and 3.5 at 8.8 eV.", "The remaining notes are on the crystal's structure and ground state.", "The crystal's relaxation moved far from the starting structure."]}, "run_times": {"this_property": ["HSE06 single point with band energies (20 atoms, 24 k-points, bands at 7 k-points): 23 s on 16 vCPUs (AMD EPYC).", "r²SCAN+rVV10 single point with independent-particle optics, 2 runs (20 atoms, 72 k-points): 20 s (1 k-point for the optics, 44 empty bands) and 3.4 min (67 empty bands) on 16 vCPUs (AMD EPYC).", "Together these used 66 vCPU-minutes."]}}